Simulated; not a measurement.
{"formula": "U2N2Se", "space_group": "P-3m1", "property": "magnetic ground state among collinear orders", "method": {"name": "r²SCAN", "program": "dft", "known_error": "On compounds of Ce, Yb and the actinides in our tests, it told rightly whether a magnet has a net moment or is an antiferromagnet in 29 of 41, and gave moments to 30 of 43 that have no magnetic order."}, "notes": ["The moments are spins alone, and a site's is that within a sphere whose radius is about 0.4 of its atom's shortest bond.", "The values with spin–orbit coupling rest on a further run, with no atom moved and the spins started along c. All the others leave it out.", "A partly filled 5f shell has several states in r²SCAN, and a calculation can end in one that is up to 0.1 eV per atom above the lowest, with another gap and another ranking of the magnetic orders. In our tests, r²SCAN's volumes for metals with moments on uranium ran from 4% too small to 7% too large. In our tests against measurement, r²SCAN bound U₂N₃ too strongly, by 0.12 to 0.15 eV per atom, though it had UN's formation energy right.", "The moments on uranium are the spins alone, without the orbital moment, which opposes the spin and is usually as large or larger. The real moments on uranium, and their order, may be quite different, and in many such metals they vanish.", "DFT can miss strong correlation in the 5f bands of uranium, so the real states at the Fermi level may be quite different.", "r²SCAN can give a metal moments that are too large, or that the real one lacks, and can choose the wrong order."], "caution": "Some of these results are doubtful; see the notes after them.", "values": {"magnetic_order": "antiferromagnetic", "kind_of_order_is_decided_in_this_method": true, "net_moment_μB_per_formula_unit": 0.0, "site_moments_μB": {"U": [1.55, -1.55], "N": [0.12, -0.12]}, "with_spin_orbit": {"sizes_of_spin_moments_μB": {"U": 1.4}}, "without_it_on_the_same_k_points": {"sizes_of_spin_moments_μB": {"U": 1.55}}, "list_of_orders": [{"order": "the ground state's order (spins opposed in none of the U–U pairs at 3.60 Å, all at 4.73 Å and all at 6.10 Å)", "energy_meV_per_magnetic_atom": -11.8}, {"order": "parallel spins", "energy_meV_per_magnetic_atom": 0}, {"order": "spins opposed in 1/3 of the U–U pairs at 3.60 Å, 2/3 at 4.73 Å and none at 6.10 Å", "energy_meV_per_magnetic_atom": 70}, {"order": "spins opposed in 1/3 of the U–U pairs at 3.60 Å, 1/3 at 4.73 Å and all at 6.10 Å", "energy_meV_per_magnetic_atom": 72}]}, "structure": {"cell": {"a": 3.841, "c": 7.009}, "sites": [["U", "2d", "1/3", "2/3", 0.2975], ["N", "2d", "1/3", "2/3", 0.6263], ["Se", "1a", 0, 0, 0]], "relaxed_in": "r²SCAN", "starting_structure": "a calculated one from the Materials Project"}, "measured": ["The measured ordered moment of its U atoms is 2.3 μB, at 4 K, by neutron diffraction (Leciejewicz et al., Journal of Physics C: Solid State Physics, 1975). In U the orbital moment opposes the spin and is often the larger, so the measured moment can't be compared with a calculated spin, and any nearness of the two is chance. The order that was measured isn't listed here, so this moment says nothing for or against the calculated order.", "An ordered moment that is measured by neutrons includes the orbital part, and in an antiferromagnet is lowered by zero-point fluctuations of the spins, while a calculated one is the spin within a sphere."], "ground_state": {"method": "r²SCAN", "program": "dft", "energy_above_hull_meV_per_atom": 0}, "notes_on_the_results": {"notes": ["By their coarse meshes of k-points, the list's energies can be several meV off.", "Learned potentials relaxed some other structures of this formula and put them higher, and DFT didn't calculate them, so one may still be lower.", "Spins are parallel out to 3.84 Å, and opposed in all of the U–U pairs at 4.72 Å and in none at 5.27 Å. The spins form (001) layers 2.8 to 4.2 Å apart, two up and two down. The pairs that Se bridges at over 140° are U–Se–U at 6.09 Å (180°), all opposed.", "This is the lowest state found from 13 collinear starts. The list's distances and energies, per U, are from rougher runs with fewer k-points, on the structure relaxed from parallel spins. With the two compared states relaxed and with the full k-points, this state lies 12.2 meV per U below parallel spins. The list leaves out further states, from +103 up."]}}